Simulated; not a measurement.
{"formula": "DyCu2Ge2", "space_group": "I4/mmm", "property": "orbital make-up of the electronic states", "method": {"name": "r²SCAN, with Löwdin's projections of the states", "program": "our DFT code", "known_error": "In our tests on 61 crystals, our DFT code and VASP agreed within 0.05 eV on a centre and 1 point on a share nine times in ten, but another choice of orbitals often changes a share by 10 to 60% of itself, and typically moves a centre by 0.1 eV, or by 0.3 for an early metal's d and 0.7 for a metal's p."}, "notes": ["Our DFT code projects the states on free atoms' orbitals, made orthogonal by Löwdin's method, and our own script averages over energy, so counts and shares are approximate.", "A shell's centre is the mean energy of the middle 80% of its filled states, over all its element's atoms, and its marks are the means around their 10% and 90% points. Its count includes its share of the bonds, so a formally empty shell has one too.", "Energies are from the Fermi level, and states are counted down to −12 eV, or −17 for Dy 5d, Ge 4s and Ge 4p. A shell may have gaps between its marks, so its centre is a mean and needn't be a level. Weight in a distant band can pull a mark far out, and the centre too.", "Densities of states are of both spins, and are converged to about 5%, except beside narrow peaks and in dips. Those at the Fermi level are averaged over about 0.1 eV, so beside a steep edge they take in its tail.", "The rest of the states lies in shells that aren't named, such as most elements' outer s, or in no orbital, as between the atoms. Most metals' empty p shells aren't projected on, so their neighbours' counts and shares take in part of that weight.", "The d shell of Dy is wide enough to take in part of the neighbours' states, so its weight in the filled states and at the Fermi level can be too high.", "The remaining notes are on the crystal's structure and ground state.", "Dy is calculated as trivalent, with its 4f electrons held in the core, so their moment and levels are left out. Its PAW file is pslibrary's, regenerated with an added f projector that was set by agreement with VASP."], "values": {"filled_shells": {"Dy 5d": {"electrons_per_atom": 2.3, "centre_eV": -2.97, "lower_mark_eV": -8.7, "upper_mark_eV": -0.5}, "Cu 3d": {"electrons_per_atom": 9.7, "centre_eV": -3.67, "lower_mark_eV": -4.7, "upper_mark_eV": -2.4}, "Ge 4s": {"electrons_per_atom": 1.4, "centre_eV": -9.47, "lower_mark_eV": -11.4, "upper_mark_eV": -3.7}, "Ge 4p": {"electrons_per_atom": 3.2, "centre_eV": -3.66, "lower_mark_eV": -6.8, "upper_mark_eV": -1.0}}, "states_at_the_fermi_level_per_eV_per_atom": 0.22, "mean_states_per_eV_per_atom_in_ranges_from_the_fermi_level": {"−1.5 to 0 eV": 0.37, "−0.3 to 0 eV": 0.25, "0 to 0.3 eV": 0.18, "0 to 1.5 eV": 0.27}, "shares_at_the_fermi_level_percent": {"Ge 4p": 40, "Dy 5d": 34, "Cu 3d": 15, "Ge 4s": 3, "the rest": 8}, "states_at_the_fermi_level_per_eV_per_atom_of_its_element": {"Dy 5d": 0.37, "Cu 3d": 0.08, "Ge 4s": 0.017, "Ge 4p": 0.22}}, "structure": {"cell": {"a": 4.023, "c": 10.241}, "sites": [["Dy", "2a", 0, 0, 0], ["Cu", "4d", 0, 0.5, 0.25], ["Ge", "4e", 0, 0, 0.3807]], "relaxed_in": "r²SCAN", "starting_structure": "a calculated one from the Materials Project"}, "ground_state": {"method": "r²SCAN", "program": "our DFT code", "energy_above_hull_meV_per_atom": 0, "magnetic_order_without_4f_moments": "none"}, "notes_on_the_results": {"notes": ["Within 1.5 eV of the Fermi level the density of states, per eV and atom and averaged over about 0.1 eV, is highest (0.62) at −1.45 eV. Within 1.5 eV of the Fermi level it is lowest (0.15) at +0.40 eV."]}, "run_times": {"this_property": ["Our DFT code, r²SCAN single point with density of states (5 atoms, 10×10×10 k-mesh, 18×18×18 k-mesh for the density of states): 27 s on 4 vCPUs (AMD EPYC)."]}}